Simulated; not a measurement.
{"formula": "CaTe", "space_group": "Fm-3m", "property": "lattice thermal conductivity", "of": {"temperature_K": 300}, "method": {"name": "the phonons' Boltzmann equation with three-phonon, four-phonon and isotope scattering, and wave-like tunnelling between branches, on forces from r²SCAN+rVV10", "program": "The DFT code, phono3py 4.13 and FourPhonon 1.3, with our own scripts for the force constants", "known_error": "In our test of r²SCAN near 300 K on 44 crystals that are bonded in three dimensions, it lay typically 13% above single crystals' measured values and 50% above polycrystals', and one in ten was off by a factor of 2."}, "notes": ["The conductivity is a mean over directions, for the perfect lattice as it is at 0 K, whether or not that survives to this temperature.", "The force constants were fitted to the forces in 72 randomly displaced supercells, with Born charges found by perturbation theory with r²SCAN.", "The strongest bonds set the cubic forces' share, which says little of a loosely held atom.", "The carriers' medians are weighted by the heat that each mode carries, and that of the free path needn't be the product of the other two. These medians follow whichever modes still carry the heat, so more scattering can raise them.", "Branches are counted from the lowest at each wavevector.", "The phonons' mesh has 9,261 wavevectors, and a listed mode's share of the heat is that of all its equivalent wavevectors together. The modes nearest Γ also stand for the longer waves that the mesh misses, so their shares, and those of the lowest frequencies, depend on the mesh.", "The grains' walls are taken to scatter every phonon.", "Wavevectors q are in the reciprocal axes of the conventional cell.", "The values leave out spin–orbit coupling.", "The remaining notes are on the crystal's structure and ground state.", "The gap in r²SCAN+rVV10 is typically 20 to 30% too narrow, by our tests.", "With spin–orbit coupling a gap in r²SCAN+rVV10 is usually too narrow, so it needn't be nearer the real one than the gap without."], "caution": "The crystal's structure or ground state is in some doubt; see the notes after the results.", "values": {"conductivity_W_per_m_K": 12, "isotopically_pure_conductivity_W_per_m_K": 12, "conductivity_in_100_nm_grains_W_per_m_K": 6.2, "frequency_below_which_heat_is_carried_in_100_nm_grains_cm-1": {"50%": 70, "90%": 103}, "percent_of_heat_by_the_lowest_three_branches_in_100_nm_grains": 93, "lattice_thermal_diffusivity_mm2_per_s": 9.3, "isochoric_heat_capacity_MJ_per_m3_K": 1.25, "heat_carriers": {"median_free_path_nm": 50, "median_speed_km_per_s": 2.1, "median_lifetime_ps": 26, "percent_of_heat_capacity_that_carries_half_the_heat": 3.3}, "frequency_below_which_heat_is_carried_cm-1": {"50%": 51, "90%": 92}, "percent_of_heat_by_frequency_cm-1": {"0 to 20": 21, "20 to 40": 20, "40 to 60": 17, "60 to 80": 23, "80 to 100": 13, "100 to 120": 3, "over 120": 4}, "percent_of_heat_by_branch": {"1": 43, "2": 28, "3": 25, "4": 1, "5": 1, "6": 1}, "modes_that_carry_the_most_heat": [{"branch": 3, "at": "q = (1/21, 1/21, 1/21)", "equivalent_wavevectors": 8, "frequency_cm-1": 17, "speed_km_per_s": 3.9, "lifetime_ps": 490, "percent_of_heat": 6.7}, {"branch": 2, "at": "q = (2/21, 0, 0)", "equivalent_wavevectors": 6, "frequency_cm-1": 11, "speed_km_per_s": 2.1, "lifetime_ps": 1700, "percent_of_heat": 4.6}, {"branch": 1, "at": "q = (2/21, 0, 0)", "equivalent_wavevectors": 6, "frequency_cm-1": 11, "speed_km_per_s": 2.1, "lifetime_ps": 1700, "percent_of_heat": 4.6}, {"branch": 1, "at": "q = (2/21, 2/21, 0)", "equivalent_wavevectors": 12, "frequency_cm-1": 15, "speed_km_per_s": 2.1, "lifetime_ps": 860, "percent_of_heat": 3.9}, {"branch": 1, "at": "q = (4/21, 2/21, 0)", "equivalent_wavevectors": 24, "frequency_cm-1": 24, "speed_km_per_s": 2.0, "lifetime_ps": 470, "percent_of_heat": 3.1}, {"branch": 3, "at": "q = (2/21, 2/21, 2/21)", "equivalent_wavevectors": 8, "frequency_cm-1": 34, "speed_km_per_s": 3.8, "lifetime_ps": 180, "percent_of_heat": 1.6}, {"branch": 1, "at": "q = (2/7, 2/21, 0)", "equivalent_wavevectors": 24, "frequency_cm-1": 32, "speed_km_per_s": 1.8, "lifetime_ps": 300, "percent_of_heat": 1.5}, {"branch": 1, "at": "q = (2/7, 4/21, 0)", "equivalent_wavevectors": 24, "frequency_cm-1": 37, "speed_km_per_s": 1.8, "lifetime_ps": 200, "percent_of_heat": 1.0}], "heat_capacity_weighted_anharmonic_linewidth_percent_of_frequency": 1.2, "cubic_forces_at_classical_thermal_displacements_percent_of_harmonic": 19, "four_phonon_percent_of_heat_carrying_phonons_scattering": 13, "tunnelling_percent_of_conductivity": 0}, "structure": {"cell": {"a": 6.347}, "sites": [["Ca", "4a", 0, 0, 0], ["Te", "4b", 0.5, 0.5, 0.5]], "relaxed_in": "r²SCAN+rVV10", "starting_structure": "a measured one from the Crystallography Open Database"}, "ground_state": {"method": "r²SCAN+rVV10", "program": "dft", "energy_above_hull_meV_per_atom": 0, "magnetic_order": "none"}, "notes_on_the_results": {"notes": ["The conductivity would be 17% higher without four-phonon scattering, and 2% lower in the relaxation-time approximation.", "Our own correction for the longest sound waves, which phono3py's mesh samples poorly, gives 8% of the conductivity.", "By the fitted force constants, the lowest optical mode at Γ is 163 cm⁻¹, with 76% of its kinetic energy on Ca and 24% on Te; and the lowest mode of the waves that double the cell, at X, is 58 cm⁻¹, moving the atoms mostly across the wavevector, with 78% of its kinetic energy on Te and 22% on Ca.", "A separate calculation of its harmonic spectrum, by frozen waves, found no imaginary mode at its own wavevectors.", "The remaining notes are on the crystal's structure and ground state.", "Learned potentials relaxed some other structures of this formula and put them higher, and DFT didn't calculate them, so one may still be lower."]}, "run_times": {"this_property": ["Drawing of randomly displaced supercells: 1 s on 4 vCPUs (AMD EPYC).", "r²SCAN+rVV10 single point, 48 runs: from 8 s (30 atoms, 2×2×2 k-mesh) to 26 s (30 atoms, 3×3×3 k-mesh) on 16 vCPUs (AMD EPYC), summing to 9.6 min.", "r²SCAN+rVV10 single point, 28 runs: from 13 s (16 atoms, 12 k-points) to 27 s (26 atoms, 8 k-points) on 4 vCPUs (AMD EPYC), summing to 9.1 min.", "r²SCAN DFPT permittivity and Born charges with their ground state (2 atoms, 5×5×5 k-mesh, further k-points of its own for the field's response): 7 s on 4 vCPUs (AMD EPYC).", "phono3py and FourPhonon, phonon Boltzmann transport with three-phonon scattering and randomly sampled four-phonon processes, after a fit of force constants to given forces (2 atoms, 9,261 three-phonon q-points): 1.9 min on 16 vCPUs (AMD EPYC).", "Together these used 3.7 vCPU-hours."]}}